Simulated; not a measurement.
{"formula": "Na3NpF7", "space_group": "Cm", "property": "magnetic ground state among collinear orders", "method": {"name": "r²SCAN", "program": "dft", "known_error": "On compounds of Ce, Yb and the actinides in our tests, it told rightly whether a magnet has a net moment or is an antiferromagnet in 29 of 41, and gave moments to 30 of 43 that have no magnetic order."}, "notes": ["The moments are spins alone, and a site's is that within a sphere whose radius is about 0.4 of its atom's shortest bond.", "The values with spin–orbit coupling rest on a further run, with no atom moved and the spins started along c. All the others leave it out. A small change in an actinide's spin doesn't show that the coupling matters little.", "A partly filled 5f shell has several states in r²SCAN, and a calculation can end in one that is up to 0.1 eV per atom above the lowest, with another gap and another ranking of the magnetic orders.", "The moments on neptunium are the spins alone, without the orbital moment, which opposes the spin and is usually as large or larger. The real moments on neptunium, and their order, may be quite different, or they may vanish.", "r²SCAN puts the filled 5f levels of neptunium too high and the empty ones too low, so the real gap may be much wider than r²SCAN's, as it was by 1.5 to 2 eV in our tests of three dioxides.", "With spin–orbit coupling a gap in r²SCAN is usually too narrow, so it needn't be nearer the real one than the gap without."], "caution": "Some of these results are doubtful; see the notes after them.", "structure": {"cell": {"a": 8.148, "b": 7.51, "c": 6.657, "beta": 125.99}, "sites": [["Na", "2a", 0, 0, 0], ["Na", "4b", 0.0677, 0.2275, 0.56], ["Np", "2a", 0.5509, 0, 0.0088], ["F", "2a", 0.2293, 0, 0.8828], ["F", "2a", 0.6565, 0, 0.7569], ["F", "2a", 0.8917, 0, 0.2703], ["F", "4b", 0.1079, 0.2807, 0.2564], ["F", "4b", 0.4202, 0.2364, 0.7609]], "relaxed_in": "r²SCAN", "starting_structure": "a calculated one from the Alexandria database"}, "values": {"magnetic_order": "ferromagnetic", "kind_of_order_is_decided_in_this_method": false, "net_moment_μB_per_formula_unit": 3.0, "magnetisation_T": 0.21, "site_moments_μB": {"Np": 2.57}, "with_spin_orbit": {"sizes_of_spin_moments_μB": {"Np": 2.44}, "net_spin_moment_μB_per_formula_unit": 2.86}, "without_it_on_the_same_k_points": {"sizes_of_spin_moments_μB": {"Np": 2.57}, "net_spin_moment_μB_per_formula_unit": 3.0}}, "ground_state": {"method": "r²SCAN", "program": "dft", "energy_above_hull_meV_per_atom": 33}, "notes_on_the_results": {"notes": ["By their coarse meshes of k-points, the list's energies can be several meV off.", "The magnetic order is undecided, since the lowest states are too close to rank with confidence. One of them has opposed spins and no net moment, and the values are for another.", "This is the lowest state found from 12 collinear starts. The list's distances and energies, per Np, are from rougher runs with fewer k-points, on one structure close to the final one. With the two compared states relaxed and with the full k-points, the best other state lies within 0.1 meV per Np of it. The list leaves out further states, from +148 up."]}}